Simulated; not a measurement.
{"material": "amorphous Si₁₅As₅Te₅₀S₃₀", "nominal_atomic_percent": {"As": 5.0, "S": 30.0, "Si": 15.0, "Te": 50.0}, "how_its_cells_were_made": "A learned potential (a NEP) cooled 6 melts of about 100 atoms (starting temperature 1200 K) at 0.7 K/ps, under 0.3 GPa, and another, PET-MAD, annealed them. VASP, in r²SCAN+rVV10 without spin, then relaxed each glass's atoms and volume at 0 K. The melts were cooled under a load, which was chosen to bring six trial glasses near their measured densities. So fast a quench leaves more disorder than a real glass has, and the composition may really crystallise or unmix.", "caution": "Some of these results are doubtful; see the notes after them.", "cell": "Number 6 of 6. One cell's values scatter about the glass's.", "atoms_in_the_cell": {"As": 6, "S": 30, "Si": 15, "Te": 50}, "structure": {"method": "A learned potential's quench, last relaxed in r²SCAN+rVV10 by our DFT code.", "cubic_cell_side_angstrom": 14.84, "positions_angstrom": {"As": [[11.46, 5.88, 3.93], [3.56, 7.28, 0.87], [14.5, 0.32, 6.28], [5.95, 4.09, 8.17], [9.52, 0.82, 14.24], [2.87, 12.08, 12.97]], "S": [[12.47, 14.54, 4.14], [3.68, 1.56, 5.81], [7.52, 12.12, 5.6], [5.52, 10.19, 7.93], [2.03, 3.18, 14.7], [2.61, 8.23, 2.76], [0.7, 3.55, 5.9], [1.63, 6.75, 14.52], [4.5, 2.81, 2.6], [4.43, 10.66, 4.89], [4.56, 13.35, 7.15], [1.5, 6.11, 8.26], [7.64, 13.45, 8.91], [10.37, 0.58, 10.2], [10.86, 12.23, 9.86], [0.27, 9.88, 0.65], [4.11, 7.35, 6.17], [1.68, 1.19, 2.83], [10.07, 14.13, 6.86], [13.01, 5.27, 7.01], [0.66, 7.06, 5.27], [2.05, 9.59, 7.33], [4.73, 14.22, 3.63], [12.87, 1.66, 7.16], [3.7, 9.35, 14.79], [7.03, 0.71, 6.0], [2.28, 11.79, 2.29], [1.65, 4.81, 2.65], [14.02, 13.28, 1.12], [13.83, 11.31, 3.68]], "Si": [[0.18, 11.6, 1.91], [5.07, 14.8, 5.67], [2.48, 2.98, 1.94], [0.25, 5.49, 6.63], [1.02, 4.94, 0.61], [9.75, 13.81, 8.95], [7.97, 13.82, 6.83], [13.39, 3.39, 6.03], [3.62, 1.21, 3.7], [11.18, 13.79, 11.33], [2.27, 9.83, 1.43], [5.59, 11.65, 6.36], [12.7, 12.93, 2.81], [2.07, 7.54, 6.77], [4.06, 9.42, 6.58]], "Te": [[5.73, 2.33, 12.59], [12.08, 10.86, 13.3], [10.4, 7.44, 12.17], [7.29, 6.81, 2.66], [9.86, 4.15, 7.97], [3.74, 8.63, 11.17], [6.37, 4.41, 14.83], [8.39, 3.25, 1.46], [11.69, 8.55, 9.23], [2.53, 11.75, 10.36], [12.58, 1.66, 13.06], [10.87, 9.69, 0.65], [7.72, 0.45, 1.35], [1.28, 14.84, 8.45], [10.52, 4.69, 12.35], [11.68, 1.07, 0.81], [9.8, 13.13, 13.34], [5.45, 12.54, 13.01], [14.08, 13.06, 7.76], [9.18, 7.8, 6.43], [9.16, 9.46, 8.61], [0.59, 2.26, 10.08], [10.29, 12.37, 2.23], [12.98, 9.71, 7.06], [2.16, 14.59, 13.37], [4.79, 0.94, 10.22], [13.36, 4.93, 0.4], [14.73, 11.02, 10.48], [3.17, 2.96, 9.3], [6.88, 10.9, 1.35], [9.87, 6.25, 1.81], [13.06, 8.12, 13.14], [6.97, 5.81, 11.6], [8.2, 9.48, 14.26], [13.58, 14.13, 11.95], [7.89, 2.59, 9.06], [9.11, 3.74, 5.34], [6.52, 4.71, 5.68], [13.3, 6.92, 2.31], [9.99, 0.14, 3.36], [12.46, 4.36, 10.44], [6.11, 9.95, 11.87], [4.33, 6.22, 12.44], [12.25, 3.32, 3.78], [14.83, 5.02, 11.67], [4.6, 0.47, 14.4], [6.73, 6.46, 8.94], [11.0, 9.34, 5.05], [7.82, 9.35, 3.52], [14.8, 8.0, 10.97]]}}, "density": {"method": "The volume that VASP's r²SCAN+rVV10 gave after the learned potential's quench.", "known_error": "It was about 4% under the measured density in 32 chalcogenide glasses and films.", "g_per_cm3": 4.17}, "thermal_conductivity": {"method": "Calculated by the harmonic theory of Allen and Feldman, in r²SCAN+rVV10 without spin, by our plane-wave PAW DFT code. That relaxed the cell's atoms again at its volume, to 0.003 eV/Å, and found its force constants by perturbation theory, at 300 eV and Γ. They were interpolated to 4×4×4 wavevectors, with the long-ranged forces of the Born charges. A mode's diffusivity sums its couplings to the others by the heat flux, and we gave that sum's delta function a Gaussian's standard deviation of 0.43 meV, which is four spacings of the lower half of the modes. The modes have Bose–Einstein statistics, and the structure is frozen at every temperature. Anharmonicity, the long free paths of sound waves, any electrons' heat and a film's interfaces are left out.", "known_error": "It usually reads low, and it failed its check on changes. For about 35 chalcogenide glasses and films at room temperature, it gave a median of about 0.75 of the measured value, and 0.6 to 1.15 for eight in ten. Most bulk selenides read about 0.7, as did Ge₂Sb₂Te₅, the best-measured film, while one laboratory's films and two Te-rich glasses mostly read high. It followed the changes among bulk Ge–Ga–Se glasses, but among like tellurides it did worse than assuming none. Other temperatures are unchecked, and many such glasses soften or crystallise below 600 K.", "at_300_k_w_per_m_k": 0.13, "along_x_y_and_z_at_300_k_w_per_m_k": [0.114, 0.171, 0.106], "by_temperature_w_per_m_k": {"100 K": 0.117, "150 K": 0.124, "200 K": 0.127, "250 K": 0.129, "300 K": 0.13, "400 K": 0.132, "500 K": 0.133, "600 K": 0.133}}, "dielectric_response": {"method": "Perturbation theory in r²SCAN+rVV10 by our DFT code, on one shifted k-point, with the ions' part from the harmonic modes at Γ. One soft mode can dominate that part in a cell.", "known_error": "These weren't checked against measurements, and defect levels in a quenched cell's gap can inflate them. In 99 chalcogenide cells the electronic constant was a median 6% above that of a method in VASP, and the static one 9%. In this cell, the program warned that the k-points may be too few for this response.", "electronic_dielectric_constant": 9.76, "static_dielectric_constant": 19.9, "mean_born_charges_e": {"As": 1.48, "S": -1.45, "Si": 2.59, "Te": -0.09}}, "notes_on_the_results": {"caution": ["Some or all of this glass's cells have partly unmixed, into domains about as wide as a cell. So the values can depend on the cell's size, and needn't be a uniform glass's. "]}, "run_times": ["r²SCAN+rVV10 relaxation, perturbation theory with a field and Allen–Feldman sums in our DFT code (101 atoms): 862 s on 16 vCPUs (AMD EPYC)."]}